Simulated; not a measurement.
{"formula": "K2CrS4", "space_group": "Pnma", "property": "Bader charges", "method": {"name": "r²SCAN+rVV10, with Bader's analysis of the density", "program": "our DFT code", "known_error": "In our tests on over 100 crystals, our DFT code's and VASP's mean charges of an element differed by 0.01 e in the median, and by about 0.3 e at most, in perchlorates, where our DFT code's match a calculation with all the electrons."}, "notes": ["Sites are numbered by element in the order of the structure's list, and are given only where an element's atoms differ by 0.05 e or more.", "A Bader charge is not an oxidation state: in a salt it's usually smaller, and in an alloy it also counts how the atoms share the space.", "Our own script averages the atoms' charges, and gives any maximum of the density on a bond between two like atoms of a non-metal or metalloid to those atoms."], "caution": "The crystal's structure or ground state is in some doubt; see the notes after the results.", "values": {"mean_charges_e": {"K": 0.84, "Cr": 1.35, "S": -0.76}, "charges_of_unlike_sites_e": {"S1": -0.76, "S2": -0.81, "S3": -0.72}, "mean_basin_volumes_Å3": {"K": 20.4, "Cr": 9.7, "S": 31.6}}, "structure": {"cell": {"a": 9.173, "b": 6.62, "c": 11.66}, "sites": [["K", "4c", 0.0442, 0.25, 0.16], ["K", "4c", 0.3387, 0.25, 0.8888], ["Cr", "4c", 0.2497, 0.25, 0.573], ["S", "4c", 0.2146, 0.25, 0.3979], ["S", "4c", 0.4717, 0.25, 0.6114], ["S", "8d", 0.1514, -0.0003, 0.6436]], "relaxed_in": "r²SCAN+rVV10", "starting_structure": "a calculated one from the Alexandria database"}, "ground_state": {"method": "r²SCAN+rVV10", "program": "our DFT code", "energy_above_hull_meV_per_atom": 110, "magnetic_order": "none"}, "notes_on_the_results": {"notes": ["The remaining notes are on the crystal's structure and ground state.", "Learned potentials relaxed some other structures of this formula and put them higher, and DFT didn't calculate them, so one may still be lower.", "At its size, the gap in r²SCAN+rVV10 is typically 20 to 40% too narrow, by our tests, and can be under half the real one."]}, "run_times": {"this_property": ["Our DFT code, r²SCAN+rVV10 single point with Bader charges (28 atoms, 60 k-points): 27 s on 16 vCPUs (Intel Xeon)."]}}